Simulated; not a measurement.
{"title": "A matched pair for the selective deposition of Ru: Ru(EtCp)(NC₄H₄), with aniline as the inhibitor, on Ru(0001) and on SiO₂", "precursor": "Ru(EtCp)(NC₄H₄) [(ethylcyclopentadienyl)(pyrrolyl)ruthenium]", "inhibitor": "aniline", "co-reactant": "H₂ [hydrogen]", "series": ["Selective deposition: each precursor, after aniline, on two surfaces. The first is bare Ru(0001), and the second is amorphous SiO₂ with 4.1 OH per nm²", "Selective deposition: Ru(EtCp)(NC₄H₄) [(ethylcyclopentadienyl)(pyrrolyl)ruthenium], after each inhibitor, on two surfaces. The first is bare Ru(0001), and the second is amorphous SiO₂ with 4.1 OH per nm²"], "method": "Plane-wave PAW DFT, on periodic slabs. Learned potentials quenched any glass and proposed the poses and paths, and r²SCAN+rVV10 refined the lowest, so it gives the structures, bond lengths and charges. The other functionals' energies are single points on those structures, with hybrids only where the slab has a gap. A lower pose or path may exist, and only a few sorts of first reaction were searched. On a layer those were up to three sorts at what is left of the surface, and one attack on the inhibitor.", "known_errors": "Such calculations failed our test of whether they predict a measured selectivity. A kinetic rule, which we fixed beforehand, turned their energies into a call of growth on one surface, on the other, or with no selectivity. It was right for 22 of 50 published cases (44%), where always saying “no selectivity” is right for 25. Of the 25 selective cases it got 6 and had 3 backwards, and it called 9 of the other 25 selective. Where all the functionals agreed it was right for 19 of 38. On 24 further cases it got 11, as does that same guess. This tests the slabs, the energies and that rule together, and says nothing of any one energy's accuracy. The simpler comparisons of rates that are given here weren't tested themselves, and neither they nor the methods' agreement should be read as a forecast of whether or where a film grows. Each surface is one small, ideal patch, which is taken to stay as it is. A rate is that of the most reactive site that was found, however scarce, so a face with few such sites can seem as reactive as one with many. Steps, grain boundaries, dirt, later reactions, the precursor's decomposition in the gas and the growth of nuclei are left out, so a ratio of first steps' rates isn't a film's selectivity. This method's transition states missed our check against measurements: r²SCAN+rVV10 put 18 of 19, mostly of small molecules on silicon and metals, lower against the gas than experiments do, and was off by 0.38 eV on average (76% of their mean size, or 3.7 decades in a rate at 250 °C), and rev-vdW-DF2 by 0.30 eV (59%). A second check judged r²SCAN+rVV10's mean errors by pass marks that we fixed beforehand. Its measurements are mostly of small molecules, and its desorptions mostly of weakly bound ones, near 200 K. The 55 free-energy barriers to desorption from metals were 22% off, mostly too high, which passes, but is no better than guessing one value for all (rev-vdW-DF2 was 30% off, mostly too low, and misses). Without Au and Ag r²SCAN+rVV10's error is 32%, which would miss. The 31 on bare oxides and graphite were 18% off, which passes (rev-vdW-DF2 was 29% off, and misses). The 20 prefactors of desorption were 1.5 decades off, mostly too high, which only just passes, but is no better than guessing one value for all. The 16 free-energy barriers to a first reaction on metals were 26% off, mostly too low, which misses (rev-vdW-DF2 was 26% off, mostly too low, and misses). The 14 free-energy barriers to a layer's decomposition on metals were 51% off, mostly too high, which misses, and is no better than guessing one value for all (rev-vdW-DF2 was 50% off, and misses). The worst was four times too high, in a perfect layer that left its fragments no free site, and 3 more layers gave no value. The 10 chances that a precursor reacts at a collision were 4.2 decades off, too high in 8, which misses, and is no better than guessing one value for all (rev-vdW-DF2 was 4.0 decades off, too high in 8, and misses). About half of those references are our estimates from the dose that saturates a face, whereas the calculation is for its best site. The 12 chances that H₂ or CH₄ reacts at a collision with a metal were 1.6 decades off, too high in 12, which passes (rev-vdW-DF2 was 1.0 decades off, too high in 10, and passes). The 43 full layers' densities were 27% off, which misses. On metals the outcome was right for 42 of 43 molecules that react on heating, and 18 of 27 that leave whole, which misses. Another 5 of its slowest cases hadn't ended. No rate was checked for a precursor of Mo, Ru or Hf, on a native oxide, or for any precursor on a layer. The SiO₂ slab isn't in its lowest form. The values here count from the slab as it was prepared, unless they say otherwise.", "definitions": "Energies are electronic ones, in eV, with no zero-point term. A binding energy, a top and a reaction energy count from the surface and the molecule apart, and are negative where they lie lower. A reaction's top is its highest saddle, or what stands in for one, and its products may lie higher still. Its barrier is that top above the whole molecule's bound state, as it's given. No barrier was searched between that state and the gas or a path's start, so the desorption barrier is taken as the binding's size. A reaction's values are those of the site where its path was followed, and its product may lie lower at another. A table of the fastest reaction's rates takes each method's own fastest at each temperature. But on a layer each reaction's way in from the gas was followed too, and gives the top where it's the harder step. A layer's loss counts from the intact layer, with any co-reactant apart. It's that of one of the better-held molecules, so a weaker one may go sooner, and the last ones later. A method that has no value for it is given r²SCAN+rVV10's in the fates. Those and the uptakes are a freshly dosed layer's, before any co-reactant. A star marks what is bound to the surface, and ·H a molecule or ligand that has taken up a hydrogen.", "rates": {"about": "Rates are by transition-state theory, from each named method's energies on r²SCAN+rVV10's structures, with a value for each temperature. The spread is the range of the methods' logarithms. rev-vdW-DF2 and optB88-vdW are close kin, so their agreement shows little. Gases are ideal, with their translation, rigid rotation, symmetry number and spin. Calculated vibrations are r²SCAN+rVV10's harmonic ones, of the whole molecule and of the surface's light atoms that it engages. A small imaginary one counts as real, and any under 50 cm⁻¹ is raised to that. Estimated vibrations come from a rule of ours, which turns a gas's rigid motions into soft vibrations and is fitted to calculated ones, so their prefactors are only typical ones. On 919 calculated states, most of them outside that fit, it misses the free energy's thermal part by 12% on average (about 13-fold in a rate at 280 °C), and by far more with bulky ligands, so it's shifted to match a like calculated state where there is one. For a bulky precursor that is bonded or reacting on an insulator's layer, that shift instead comes from fits of ours to how tightly its structure is held, made on about 4,000 calculated states. With each face left out in turn, they miss those states' thermal part by 5% on average (about threefold in a rate at 250 °C). They're less sure in the most crowded states, and at a top that is no saddle. On a conductor's layer the same fits are used, and are less sure, since they were made on insulators. They're corrected there by half of their mean miss on the clean face, for that precursor or else for others. Where a large freed ligand's level on a layer has only an estimate, that is corrected by its mean miss on the clean faces for which we calculated the vibrations. Every site is taken to cover 0.2 nm², to match the calculated one, to ignore its neighbours and to trap each molecule that strikes it while it's empty. Desorption follows from that by detailed balance. “At once” marks a constant over kT/h, about 10¹³ s⁻¹, where this theory fails and no spread is given. A reaction's rate is how fast an unreacted site is converted for good, if that were its only reaction. A product can fall back until its by-product leaves, or until a further step uses it up, which is assumed to take a second. Only the time that a site spends unreacted is counted, so a rate can exceed that step's. A layer's group that leaves as a molecule counts as lost only once it's in the gas. An H atom that splits off an arriving molecule on a metal is assumed not to return. The rate includes the wait for a molecule, so it can't exceed the collisions, and methods that all reach that limit may still differ on the barrier. Tunnelling, other conformers and a weakly bound molecule's free gliding are left out, so the spread isn't the whole error. These are single steps on an ideal face, and not rates of growth.", "celsius": [150, 250, 350], "pressures_Pa": {"precursor": 10, "inhibitor": 100, "co-reactant": 100}}, "surfaces": {"Ru(0001)": {"is": "bare Ru(0001)", "work_function_eV": {"r²SCAN+rVV10": 5.15}}, "SiO₂": {"is": "amorphous SiO₂ with 4.1 OH per nm²", "note": "This is one patch of 1.5 nm² of one glass, whose sites differ from each other and from other patches'. It has strained small rings, and hollows about 5 Å deep.", "slab's_band_edges_from_the_vacuum_eV": {"r²SCAN+rVV10": {"highest_filled": -8.15, "lowest_empty": -1.93}, "HSE06-D3(BJ)": {"highest_filled": -9.09, "lowest_empty": -1.75}}}}, "precursor_on_the_clean_surfaces": {"Ru(0001)": {"cell": "1.01 nm², 64 atoms before the gas, 3×3 k-points and 510 eV", "doubts": ["Some of these results are doubtful; see the notes after them."], "whole_molecule": {"held_by": "3 bonds between its Ru and the face's Ru, 1 bond between its N and the face's Ru and 4 bonds between its C and the face's Ru", "shortest_distances_Å": {"its Ru to the face's Ru": 2.59, "its N to the face's Ru": 2.06, "its C to the face's Ru": 2.23}, "its_most_stretched_bond": "Ru–C, by 99%", "bader_charge_of_the_bound_molecule_e": -0.42, "binding_energy_eV": {"r²SCAN+rVV10": -4.36, "rev-vdW-DF2": -3.93, "optB88-vdW": -3.88, "spread": "0.48 eV (11%)"}, "vibrations": "calculated", "desorption": {"log10_prefactor_per_second_at_250_C": 18.6, "log10_rate_constant_per_second": {"r²SCAN+rVV10": [-33.1, -23.2, -16.5], "rev-vdW-DF2": [-28.1, -19.1, -13.1], "optB88-vdW": [-27.4, -18.6, -12.6], "spread": [5.7, 4.6, 3.9]}}}, "fastest_reaction_by_r²SCAN+rVV10_at_250_C": {"equation": "Ru(EtCp)(NC₄H₄) → C₁₁H₁₂NRu* + H*, by C–H scission", "doubts": ["Some of these results are doubtful; see the notes after them."], "sort": "scission of one of its C–H bonds", "lengths_at_its_top_Å": {"C–H, parting": 1.48}, "bader_charge_of_the_gas's_atoms_at_its_end_e": -0.92, "reaction_energy_eV": {"r²SCAN+rVV10": -4.1, "rev-vdW-DF2": -3.65, "optB88-vdW": -3.49, "spread": "0.61 eV (15%)"}, "vibrations": "calculated and estimated", "log10_prefactor_per_second_at_250_C": 13.3, "notes_on_the_results": {"doubts": ["By r²SCAN+rVV10 at 250 °C its H could return within a second, so its rate holds only if that H is carried off.", "On its path the molecule comes near its periodic image, so the values include that contact."]}}, "other_reactions": [{"equation": "Ru(EtCp)(NC₄H₄) → Ru(EtCp)* + NC₄H₄*", "doubts": ["Some of these results are doubtful; see the notes after them."], "r²SCAN+rVV10": {"reaction_energy_eV": -3.98}, "notes_on_the_results": {"doubts": ["At 250 °C its product mostly falls back.", "One of its bonds parts where no saddle was located, so its saddle is that of another stage.", "On its path the molecule comes near its periodic image, so the values include that contact."]}}], "notes_on_the_results": {"doubts": ["The bound molecule comes within 2.4 Å of its periodic image, so its energy includes that contact.", "The bound molecule has a bond far longer than in the gas (Ru–C, by 99%), so it's only loosely called whole. Its binding, and the barriers that count from it, are those of a molecule that has already opened or partly come apart."]}}, "SiO₂": {"cell": "1.45 nm², 101 atoms before the gas, 1×1 k-points and 540 eV", "whole_molecule": {"held_by": "2 hydrogen bonds between its N and the face's H", "shortest_distances_Å": {"its N to the face's H": 1.61}, "bader_charge_of_the_bound_molecule_e": 0.1, "binding_energy_eV": {"r²SCAN+rVV10": -1.49, "rev-vdW-DF2": -1.44, "optB88-vdW": -1.76, "HSE06-D3(BJ)": -1.63, "ωB97M-V": -1.49, "spread": "0.32 eV (21%)"}, "vibrations": "calculated", "desorption": {"log10_prefactor_per_second_at_250_C": 18.8, "log10_rate_constant_per_second": {"r²SCAN+rVV10": [2.0, 5.2, 7.4], "rev-vdW-DF2": [2.6, 5.7, 7.8], "optB88-vdW": [-1.1, 2.7, 5.3], "HSE06-D3(BJ)": [0.4, 3.9, 6.3], "ωB97M-V": [2.0, 5.3, 7.4], "spread": [3.7, 3.0, 2.5]}}}, "fastest_reaction_by_r²SCAN+rVV10_at_250_C": {"equation": "O–H* + Ru(EtCp)(NC₄H₄) → O–Ru(EtCp)* + pyrrole", "doubts": ["Its rate, and any one energy for its whole equation, let the by-product leave as the product takes its settled form, which has more bonds to the face. No barrier to that was searched for, so the rate is an upper limit."], "sort": "exchange of its NC₄H₄ with the face's O–H", "lengths_at_its_top_Å": {"O–H, parting": 1.65, "H–N, forming": 1.05, "Ru–O, forming": 2.64}, "reaction_energy_with_the_by_product_in_the_gas_eV": {"r²SCAN+rVV10": 0.42, "rev-vdW-DF2": 0.45, "optB88-vdW": 0.11, "HSE06-D3(BJ)": 0.37, "ωB97M-V": 0.42, "spread": "0.34 eV (81%)"}, "vibrations": "calculated", "log10_prefactor_per_second_at_250_C": 12.6, "notes_on_the_results": {"doubts": ["A path with a saddle 0.73 eV lower was passed over, for its poorer product or its other stages."]}}, "other_reactions": [{"equation": "O–H* + Ru(EtCp)(NC₄H₄) → O–Ru(NC₄H₄)* + EtCpH", "doubts": ["Its rate, and any one energy for its whole equation, let the by-product leave as the product takes its settled form, which has more bonds to the face. No barrier to that was searched for, so the rate is an upper limit.", "Some of these results are doubtful; see the notes after them."], "r²SCAN+rVV10": {"reaction_energy_with_the_by_product_in_the_gas_eV": 1.74}, "notes_on_the_results": {"doubts": ["Another proposed path, which might be lower, came to nothing in DFT."]}}]}}, "inhibitor_on_the_clean_surfaces": {"Ru(0001)": {"cell": "1.01 nm², 64 atoms before the gas, 3×3 k-points and 510 eV", "whole_molecule": {"held_by": "3 bonds between its C and the face's Ru and 1 bond between its N and the face's Ru", "shortest_distances_Å": {"its C to the face's Ru": 2.15, "its N to the face's Ru": 2.21}, "its_most_stretched_bond": "C–C, by 4%", "bader_charge_of_the_bound_molecule_e": -0.29, "binding_energy_eV": {"r²SCAN+rVV10": -3.48, "rev-vdW-DF2": -3.03, "optB88-vdW": -2.75, "spread": "0.73 eV (21%)"}, "vibrations": "calculated", "desorption": {"log10_prefactor_per_second_at_250_C": 19.0, "log10_rate_constant_per_second": {"r²SCAN+rVV10": [-22.2, -14.3, -8.9], "rev-vdW-DF2": [-16.8, -10.0, -5.3], "optB88-vdW": [-13.5, -7.2, -3.0], "spread": [8.7, 7.1, 5.9]}}}, "fastest_reaction_by_r²SCAN+rVV10_at_250_C": {"equation": "aniline → NHPh* + H*, by N–H scission", "doubts": ["Some of these results are doubtful; see the notes after them."], "sort": "scission of its N–H bond", "lengths_at_its_top_Å": {"N–H, parting": 1.45}, "bader_charge_of_the_gas's_atoms_at_its_end_e": -1.01, "barrier_eV": {"r²SCAN+rVV10": 0.95, "rev-vdW-DF2": 0.91, "optB88-vdW": 0.94, "spread": "0.04 eV (4%)"}, "reaction_energy_eV": {"r²SCAN+rVV10": -3.47, "rev-vdW-DF2": -3.03, "optB88-vdW": -2.73, "spread": "0.74 eV (21%)"}, "vibrations": "calculated and estimated", "log10_prefactor_per_second_at_250_C": 13.3, "notes_on_the_results": {"doubts": ["By r²SCAN+rVV10 at 250 °C its H could return within a second, so its rate holds only if that H is carried off.", "Its reaction energy is that of a lower form of the product, to which no way was calculated."]}}, "log10_rate_of_the_fastest_reaction_per_site_per_second": {"r²SCAN+rVV10": [4.1, 5.3, 5.3], "rev-vdW-DF2": [4.6, 5.3, 5.3], "optB88-vdW": [4.2, 5.3, 5.3], "spread": [0.5, 0.0, 0.0]}, "other_reactions": [{"equation": "aniline → C₆H₆N* + H*, by C–H scission", "r²SCAN+rVV10": {"reaction_energy_eV": -3.14}}]}, "SiO₂": {"cell": "1.45 nm², 101 atoms before the gas, 1×1 k-points and 540 eV", "whole_molecule": {"held_by": "1 hydrogen bond between its N and the face's H", "shortest_distances_Å": {"its N to the face's H": 1.73}, "bader_charge_of_the_bound_molecule_e": 0.11, "binding_energy_eV": {"r²SCAN+rVV10": -1.13, "rev-vdW-DF2": -1.03, "optB88-vdW": -1.3, "HSE06-D3(BJ)": -1.16, "ωB97M-V": -1.17, "spread": "0.27 eV (24%)"}, "vibrations": "calculated", "desorption": {"log10_prefactor_per_second_at_250_C": 17.4, "log10_rate_constant_per_second": {"r²SCAN+rVV10": [5.1, 7.5, 9.0], "rev-vdW-DF2": [6.3, 8.5, 9.9], "optB88-vdW": [3.1, 5.8, 7.7], "HSE06-D3(BJ)": [4.7, 7.2, 8.8], "ωB97M-V": [4.7, 7.1, 8.7], "spread": [3.2, 2.7, 2.2]}}}, "fastest_reaction_by_r²SCAN+rVV10_at_250_C": {"equation": "OH* + aniline → NHPh* + H₂O", "doubts": ["Some of these results are doubtful; see the notes after them."], "sort": "condensation of its N–H with the face's O–H group", "lengths_at_its_top_Å": {"N–H, parting": 1.34, "O–H, parting": 1.34, "Si–N, forming": 1.85, "H–O, forming": 1.18}, "barrier_eV": {"r²SCAN+rVV10": 1.66, "rev-vdW-DF2": 1.54, "optB88-vdW": 1.68, "HSE06-D3(BJ)": 1.67, "ωB97M-V": 1.8, "spread": "0.26 eV (16%)"}, "desorption_barrier_of_the_by_product_eV": {"r²SCAN+rVV10": 0.5, "rev-vdW-DF2": 0.38, "optB88-vdW": 0.46, "HSE06-D3(BJ)": 0.39, "ωB97M-V": 0.47, "spread": "0.12 eV (24%)"}, "vibrations": "calculated", "log10_prefactor_per_second_at_250_C": 11.8, "notes_on_the_results": {"doubts": ["An approximate top stands in for its transition state, so its rate is rough.", "Its top is a saddle that a separate search of ours found, and wasn't converged again here."]}}, "log10_rate_of_the_fastest_reaction_per_site_per_second": {"r²SCAN+rVV10": [-6.4, -4.9, -4.1], "rev-vdW-DF2": [-5.8, -4.7, -4.0], "optB88-vdW": [-6.5, -3.6, -3.0], "HSE06-D3(BJ)": [-6.5, -4.7, -4.0], "ωB97M-V": [-8.1, -5.9, -5.0], "spread": [2.3, 2.3, 2.0]}, "other_reactions": [{"equation": "aniline → NHPh* + H*, by N–H scission, opening one of the face's Si–O bonds", "r²SCAN+rVV10": {"reaction_energy_eV": -0.46}, "notes_on_the_results": {"doubts": ["At 250 °C its product mostly falls back."]}}]}}, "inhibitor_layers": {"Ru(0001)": {"form": "a layer of C₆H₆N from aniline, held by N–Ru and C–Ru bonds (aniline → C₆H₆N* + ½ H₂)", "molecules_in_the_cell": 3, "molecules_per_nm2": 1.9, "height_Å": 2.6, "bonds_to_the_face": {"N–Ru": {"for_each_molecule": 1.0, "mean_Å": 2.14}, "C–Ru": {"for_each_molecule": 4.7, "mean_Å": 2.28}}, "share_of_the_face_hidden_from_above": 0.74, "widest_opening_from_above_Å": 3.6, "widest_opening_with_one_missing_Å": 6.8, "energy_of_adding_the_first_eV": {"r²SCAN+rVV10": -2.85, "rev-vdW-DF2": -2.47, "optB88-vdW": -2.26, "spread": "0.59 eV (21%)"}, "loss_by_H₂": {"equation": "C₆H₆N* + H₂ → aniline + H*", "doubts": ["Some of these results are doubtful; see the notes after them."], "top_eV": {"rev-vdW-DF2": -0.07, "optB88-vdW": 0.04}, "note": "In r²SCAN+rVV10 its top is crossed far faster than this, and the rate is set by the escape of what leaves.", "reaction_energy_with_the_by_product_adsorbed_eV": {"rev-vdW-DF2": -0.86, "optB88-vdW": -0.77}, "reaction_energy_with_the_by_product_in_the_gas_eV": {"r²SCAN+rVV10": 1.84, "rev-vdW-DF2": 1.58, "optB88-vdW": 1.45, "spread": "0.39 eV (21%)"}, "vibrations": "calculated", "log10_rate_per_molecule_per_second": {"r²SCAN+rVV10": [-14.5, -9.3, -6.3], "rev-vdW-DF2": [-10.7, -6.8, -4.2], "optB88-vdW": [-9.2, -5.6, -3.2], "spread": [5.3, 3.7, 3.1]}, "notes_on_the_results": {"doubts": ["The layer is crowded, in that its weakest molecule gains 0.5 eV less than a lone one in r²SCAN+rVV10. Any one molecule's loss can relieve that, so a fast loss may only thin the layer."]}}}, "SiO₂": {"form": "a layer of C₆H₆N from aniline, held by N–Si bonds, in place of some of the face's OH (aniline + OH* → C₆H₆N* + H₂O)", "molecules_in_the_cell": 5, "molecules_per_nm2": 3.4, "height_Å": 3.9, "bonds_to_the_face": {"N–Si": {"mean_Å": 1.7}}, "hydrogen_bonds": {"the face's O–H to its N": {"for_each_molecule": 0.2, "mean_Å": 1.78}, "its N–H to the face's O": {"for_each_molecule": 0.2, "mean_Å": 2.17}}, "share_of_the_face_hidden_from_above": 0.81, "widest_opening_from_above_Å": 3.2, "widest_opening_with_one_missing_Å": 4.3, "energy_of_adding_the_first_eV": {"r²SCAN+rVV10": 0.11, "rev-vdW-DF2": 0.12, "optB88-vdW": -0.07, "HSE06-D3(BJ)": -0.05, "ωB97M-V": 0.0, "spread": "0.19 eV (173%)"}, "notes_on_the_results": {"doubts": ["By r²SCAN+rVV10 this form wouldn't be taken up in 100 s at 100 Pa and then stay for a second, between 100 and 300 °C, so the layer may not form.", "At 200 °C, with the inhibitor at 100 Pa and what it gives off at 0.1 Pa, this layer's free energy is about 0.4 eV a cell above that of a layer of 1 molecule, by r²SCAN+rVV10 and a lone molecule's thermal terms. So it would fill only with more of the inhibitor, or less of that gas."]}}}, "precursor_on_a_full_layer": {"Ru(0001)": {"cell": "1.57 nm², with 139 atoms in the slab and its layer, 2×2 k-points and a cutoff of 510 eV", "doubts": ["Some of these results are doubtful; see the notes after them."], "not_searched": ["The products of scission of its Ru–NC₄H₄ bond didn't keep their bonds as DFT relaxed them."], "whole_molecule": {"held_by": "bonding of its Ru to an inhibitor's N, bonding of its Ru to the face's Ru and hydrogen bonding of its N to an inhibitor's H", "shortest_distances_Å": {"its Ru to the face's Ru": 2.73, "its Ru to an inhibitor's N": 2.07}, "height_of_its_Ru_above_the_undisturbed_layer's_highest_heavy_atom_Å": 0.2, "bader_charge_of_the_bound_molecule_e": -0.09, "binding_energy_eV": {"r²SCAN+rVV10": -1.78, "rev-vdW-DF2": -1.54, "optB88-vdW": -1.72, "spread": "0.24 eV (13%)"}, "vibrations": "estimated", "desorption": {"log10_prefactor_per_second_at_250_C": 17.8, "log10_rate_constant_per_second": {"r²SCAN+rVV10": [-2.7, 1.2, 3.9], "rev-vdW-DF2": [0.2, 3.6, 5.9], "optB88-vdW": [-2.0, 1.8, 4.4], "spread": [2.9, 2.4, 2.0]}}}, "fastest_reaction_by_r²SCAN+rVV10_at_250_C": {"equation": "Ru(EtCp)(NC₄H₄) → C₁₁H₁₂NRu* + H*, by C–H scission", "doubts": ["Its product was made from a whole precursor that had reached the metal, by moving one H atom, and no path to that form was searched.", "Some of these results are doubtful; see the notes after them."], "sort": "scission of one of its C–H bonds", "lengths_at_its_top_Å": {"C–H, parting": 1.72}, "barrier_eV": {"r²SCAN+rVV10": 0.73, "rev-vdW-DF2": 0.71, "optB88-vdW": 0.93, "spread": "0.22 eV (30%)"}, "top_eV": {"r²SCAN+rVV10": -1.05, "rev-vdW-DF2": -0.82, "optB88-vdW": -0.8, "spread": "0.25 eV (24%)"}, "reaction_energy_eV": {"r²SCAN+rVV10": -1.86, "rev-vdW-DF2": -1.53, "optB88-vdW": -1.52, "spread": "0.34 eV (18%)"}, "vibrations": "estimated", "log10_prefactor_per_second_at_250_C": 12.2, "notes_on_the_results": {"doubts": ["By r²SCAN+rVV10 at 250 °C its H could return within a second, so its rate holds only if that H is carried off.", "The search moved inhibitors by up to 2.9 Å across the face, and the energies include that. No barrier to those moves was calculated, so the layer may block more than this shows."]}}, "log10_rate_of_the_fastest_reaction_per_site_per_second": {"r²SCAN+rVV10": [4.2, 4.2, 4.1], "rev-vdW-DF2": [4.2, 4.2, 4.1], "optB88-vdW": [3.3, 4.1, 4.1], "spread": [0.9, 0.1, 0.0]}, "other_reactions": [{"equation": "[C₆H₅N]H* + Ru(EtCp)(NC₄H₄) → [C₆H₅N]Ru(NC₄H₄)* + EtCpH, where the inhibitor's group is in square brackets, and the product has changes beyond this equation (with all the products on the surface, 1 C–H bond parted)", "doubts": ["Its way in between the inhibitors wasn't followed all the way from the gas, and may have a higher point.", "Some of these results are doubtful; see the notes after them."], "r²SCAN+rVV10": {"top_eV": 0.16, "reaction_energy_with_the_by_product_in_the_gas_eV": 0.01}, "notes_on_the_results": {"doubts": ["Other bonds changed too, or an inhibitor was pushed up, and the energies include that."]}}], "notes_on_the_results": {"doubts": ["The search moved inhibitors by up to 2.8 Å across the face, and the energies include that. No barrier to those moves was calculated, so the layer may block more than this shows."]}}, "SiO₂": "It wasn't calculated, since this layer isn't shown to stay at any of these temperatures, by any of the methods."}, "precursor_on_a_layer_with_one_molecule_missing": {"Ru(0001)": {"cell": "1.57 nm², with 126 atoms in the slab and its layer, 2×2 k-points and a cutoff of 510 eV", "not_searched": ["No further reaction was searched, since in the learned potential the precursor reacts freely with the face itself."], "whole_molecule": {"held_by": "bonding of its Ru to the face's Ru, bonding of its N to the face's Ru and bonding of its C to the face's Ru", "shortest_distances_Å": {"its N to the face's Ru": 2.1, "its Ru to the face's Ru": 2.55}, "height_of_its_Ru_above_the_undisturbed_layer's_highest_heavy_atom_Å": 0.0, "bader_charge_of_the_bound_molecule_e": -0.42, "binding_energy_eV": {"r²SCAN+rVV10": -3.64, "rev-vdW-DF2": -3.29, "optB88-vdW": -3.26, "spread": "0.38 eV (10%)"}, "vibrations": "estimated", "desorption": {"log10_prefactor_per_second_at_250_C": 18.7, "log10_rate_constant_per_second": {"r²SCAN+rVV10": [-24.0, -15.8, -10.3], "rev-vdW-DF2": [-19.8, -12.4, -7.4], "optB88-vdW": [-19.4, -12.1, -7.2], "spread": [4.6, 3.7, 3.1]}}}, "fastest_reaction_by_r²SCAN+rVV10_at_250_C": {"equation": "Ru(EtCp)(NC₄H₄) → Ru(EtCp)* + NC₄H₄*", "doubts": ["Some of these results are doubtful; see the notes after them."], "sort": "scission of its Ru–NC₄H₄ bond", "lengths_at_its_top_Å": {"Ru–N, parting": 2.82, "Ru–C, parting": 3.89}, "barrier_eV": {"r²SCAN+rVV10": 0.77, "rev-vdW-DF2": 0.77, "optB88-vdW": 0.72, "spread": "0.05 eV (6%)"}, "top_eV": {"r²SCAN+rVV10": -2.88, "rev-vdW-DF2": -2.52, "optB88-vdW": -2.54, "spread": "0.36 eV (12%)"}, "reaction_energy_eV": {"r²SCAN+rVV10": -3.01, "rev-vdW-DF2": -2.67, "optB88-vdW": -2.71, "spread": "0.34 eV (11%)"}, "vibrations": "estimated", "log10_prefactor_per_second_at_250_C": 12.9, "notes_on_the_results": {"doubts": ["By r²SCAN+rVV10 at 250 °C its product mostly falls back, so its rate rests on the assumed further step, and would be higher if that is quicker, as when its parts move apart on the metal or one of them desorbs."]}}, "log10_rate_of_the_fastest_reaction_per_site_per_second": {"r²SCAN+rVV10": [-7.4, -5.9, -4.9], "rev-vdW-DF2": [-7.3, -5.9, -4.9], "optB88-vdW": [-6.4, -5.1, -4.3], "spread": [1.0, 0.8, 0.6]}}, "SiO₂": "It wasn't calculated, since this layer isn't shown to stay at any of these temperatures, by any of the methods."}, "comparison": {"about": "These are calculated steps on ideal slabs, and no forecast of whether or where a film grows, even where the methods agree. A rule that we built on such steps called 22 of 50 published cases of selective deposition rightly (44%), where always saying “no selectivity” gets 25. What follows comes from the same states as the rates above. The precursor's uptake is how often an empty site gains it for at least a second. Where the bound molecule stays that long, every collision is assumed to count, less any that a calculated saddle before that state turns back. Otherwise it's the collisions times the chance of its likeliest reaction that leaves its central atom there. It has a range where a product can fall back or carry that atom off, or where the whole molecule, if it ignored its neighbours, would fill most sites but leaves within a second, as the further step that uses that state up takes a second or no time. Where r²SCAN+rVV10 has a by-product leave within that second, its calculated exit is the further step, and gives no range. By our own criterion the inhibitor stays where a lone molecule takes the layer's form within 100 s at 100 Pa, and then can't return to the gas within a second. A form that loses an H to a metal, or an acidic one to a bare metallic nitride's N or a metal's adsorbed O (whose hop to the metal is assumed), stays instead unless it's over 0.2 eV uphill in free energy, with that H adsorbed or gone as H₂ at 0.1 Pa, and always where we lack the H's energy. The layer is then taken to be complete, unless heat removes one of its molecules, or takes one over the top of a scission on a metal (other than a β hydrogen's), within a second, which may only thin it, and the precursor then has no rate. Nor has it where a form that wouldn't last crosses such a top, or loses one of two fragments other than H, sooner than it returns to the gas. Otherwise, where no form stays the surface is taken to be clean, though a few molecules may still break there, and where only another form does, whose layer wasn't calculated, the precursor has no rate. A layer is full by our own cut-off on what a further molecule gains, and a missing molecule's site is as it was before the inhibitor came. Further bonds, cross-links and reactions of a molecule's leftover ligands are left out, and only a few sorts of loss were searched. A form that has given off a by-product is assumed not to return, though on a hydroxylated oxide it might, by taking a neighbouring OH's proton.", "the_inhibitor's_fate": {"Ru(0001)": {"note": "These leave out its decomposition, which has no calculated rate.", "r²SCAN+rVV10": ["stays unless it decomposes", "stays unless it decomposes", "stays unless it decomposes"], "rev-vdW-DF2": ["stays unless it decomposes", "stays unless it decomposes", "stays unless it decomposes"], "optB88-vdW": ["stays unless it decomposes", "stays unless it decomposes", "stays unless it decomposes"]}, "SiO₂": {"r²SCAN+rVV10": ["reacts too slowly to stay", "reacts too slowly to stay", "reacts too slowly to stay"], "rev-vdW-DF2": ["reacts too slowly to stay", "reacts too slowly to stay", "reacts too slowly to stay"], "optB88-vdW": ["reacts too slowly to stay", "reacts too slowly to stay", "reacts too slowly to stay"], "HSE06-D3(BJ)": ["reacts too slowly to stay", "reacts too slowly to stay", "reacts too slowly to stay"], "ωB97M-V": ["reacts too slowly to stay", "reacts too slowly to stay", "reacts too slowly to stay"]}}, "log10_of_the_precursor's_uptake_on_Ru(0001)_over_that_on_SiO₂": {"without the inhibitor": {"r²SCAN+rVV10": ["0.0 to 5.6", 4.6, 4.0], "rev-vdW-DF2": ["0.0 to 5.9", 4.8, 4.2], "optB88-vdW": [0.0, "0.0 to 1.6", 1.5], "spread": [5.9, 4.8, 2.7]}}, "at_250_C": {"the inhibitor": "By r²SCAN+rVV10, on Ru(0001) the inhibitor stays unless it decomposes, and on SiO₂ it reacts too slowly to stay. On Ru(0001) one more molecule would still lower the free energy, by about 0.2 eV, so a real layer may be denser, and may block better. On Ru(0001) no rate is given for the layer's loss by heat. On SiO₂ the inhibitor would react in about 10^4.9 s, so a longer dose or a slightly lower barrier would leave some of it. On SiO₂ the inhibitor's own barrier is rough, as its top is no saddle. The film's own surface is like Ru(0001), so in this model further doses of the inhibitor would fare on the film as they do there.", "without the inhibitor": "By r²SCAN+rVV10, on Ru(0001) the precursor binds by 4.4 eV and stays, and is assumed to be taken up at every collision, which is an upper limit, as any barrier on its way in is left out. On Ru(0001) its bound state already has a bond far longer than in the gas, and so is partly reacted. On SiO₂ the precursor is taken up by reacting (O–H* + Ru(EtCp)(NC₄H₄) → O–Ru(EtCp)* + pyrrole), at about 10^0 s⁻¹. On SiO₂ part of that reaction's way has no calculated top, so the rate may be too high. On SiO₂ that reaction may have an easier way than the one that is given, so the rate may be too low. Its calculated uptake is at least tenfold faster on Ru(0001) by r²SCAN+rVV10 and rev-vdW-DF2, but left undecided between the two by optB88-vdW. It's over 1 s⁻¹ on both by optB88-vdW."}}, "run_times": {"about": "Measured hours of all the calculations that this pair draws on, most of which other records share. A card is a GPU.", "programs": ["dft", "dft", "PET-MAD-S 1.6.0", "dft-python", "simple-dftd3 1.7"], "r²SCAN+rVV10": {"core_hours": 1526.41}, "rev-vdW-DF2": {"core_hours": 186.68}, "optB88-vdW": {"core_hours": 195.38}, "HSE06-D3(BJ)": {"core_hours": 26.98, "card_hours": 0.09}, "ωB97M-V": {"core_hours": 215.37, "card_hours": 0.17}, "searches, and other runs": {"core_hours": 564.87, "card_hours": 0.29}}}